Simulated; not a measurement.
{"material": "amorphous SiO₂/largely crystalline HfO₂ with an oxide layer of 75% W and 25% Sr", "family": "dipole layers between amorphous silica and largely crystalline hafnia", "design": {"dopant": "W", "codopant": "Sr", "share": 25}, "added_cations_1e14_per_cm2": {"Sr": 1.81, "W": 5.44}, "method": "Learned potentials made this structure. NEP89 quenched the two films, and PET-MAD relaxed them, and then, with every mass set to 25 u, melted the middle of the stack at 5000 K, held it at 3200 K for 4.5 ps, cooled it to 1400 K in 9 ps and then to 100 K, and relaxed it. r²SCAN at 500 eV (PAW, Γ point, dipole correction) then relaxed it for up to 12 steps, towards 0.12 eV/Å. Atoms tagged 0 stayed where the potentials put them, and those tagged 2 moved as one body. The undoped stacks' and crystalline oxides' values were calculated beforehand in the DFT code, with the same PAW files. A threshold shift is the vacuum step of a blank, which is the same stack with a layer of HfO₂, less this stack's.", "check_against_measurements": "This method missed its check: for six elements, differences between mean shifts were 0.32 V off, where 0.25 was allowed and predicting no change gives 0.44. That supports a large change's direction, and not its size. The other quantities are unchecked. Measured with Sr alone, in other stacks: the most negative of five caps of unknown dose (Kirsch et al., Applied Physics Letters, 2008), whose shifts were 0.25 to 0.6 V in size (Sivasubramani et al., VLSI Symposium 2007). No measured shift was compared for W.", "limits": "There is no silicon channel, gate metal or fixed charge, and the layer was put at the interface by hand. The potentials have no explicit long-range electrostatics. PET-MAD's energies favour large dipoles more than r²SCAN's do, so it probably exaggerates differences between layers. The slab's free faces can set its gap. The melt's height is fixed by an assumed volume for each oxide, which the added thickness mostly repeats.", "note": "This is one small glass. Its step scatters from glass to glass by 0.6 to 1.2 V, depending on the layer, so only the mean of many is a prediction. A state's shares are as the DFT code divides it among the atoms, and another division would give other shares.", "zero_of_the_shifts": "The blank only adds HfO₂ to HfO₂, which should shift nothing, yet its vacuum step lies 0.26 ± 0.05 V from that of the stack with no layer, for an unknown cause. So the zero of these shifts is unsure by about that much, and those from the blank were mostly more negative than the measured ones.", "threshold_shift_of_all_cells_V": {"mean": -0.501, "standard_error": 0.077, "cells": 128, "mean_from_the_stack_with_no_layer": -0.236}, "r2SCAN": {"vacuum_step_hafnia_less_silica_eV": -1.036, "slab_gap_eV": 2.509, "highest_filled_state_shares": {"Si": 0.0, "O": 0.96, "Hf": 0.02, "W": 0.01, "Sr": 0.01}, "lowest_empty_state_shares": {"Si": 0.0, "O": 0.38, "Hf": 0.06, "W": 0.56, "Sr": 0.0}, "threshold_shift_V": -0.508, "largest_force_left_eV_per_angstrom": 0.08, "dopants": {"Sr": {"effective_coordination_number": 6.36, "oxygen_bond_angstrom": 2.61, "share_of_its_oxygens_on_Si": 0.08, "share_of_its_oxygens_on_Hf": 0.46}, "W": {"effective_coordination_number": 4.84, "oxygen_bond_angstrom": 1.856, "share_of_its_oxygens_on_Si": 0.0, "share_of_its_oxygens_on_Hf": 0.67}}, "Si_O_Si_bridges": 48, "oxygens_on_one_Si": 0, "O_O_bonds": 0}, "structure_from_the_learned_potentials": {"cell_angstrom": [10.5, 10.5, 30.0], "elements": "Si O Si Si Si O O O O Si O O Si O O O O O Si O O Si O O Si Si O Si O Si O O O O Si O O Si O Si O O O Si Si O Si Si Si O Si O O O Si O O O O O O O O Si O O O O O Si O O Hf O Hf O O O O O O Hf O O O Hf Hf O Hf O O Hf Hf Hf O O Hf O Hf O O Hf Hf Hf O Hf O O O Hf O O Hf Hf Hf O O O O O O Hf O O Hf O O O O O O O O O O Hf O O Hf Hf O O O O W W O O O O O W O O O O O O O O O Sr O O O W O W Sr W O O", "tags": "0000100111000100000111001101100111011011100001101100001110011011110010002212121222122121222221112111211221222211221221211221112222211111121111111111111111111111111111111111", "positions_angstrom": [[8.664, 9.329, 6.054], [10.185, 8.838, 5.993], [7.684, 6.596, 5.907], [7.259, 2.282, 8.333], [7.875, 8.858, 11.445], [2.057, 10.131, 5.975], [5.978, 1.662, 7.539], [2.702, 5.512, 11.084], [4.469, 7.372, 11.736], [2.8, 2.384, 8.889], [9.453, 3.037, 5.06], [3.985, 9.291, 7.45], [4.941, 5.082, 6.08], [10.132, 10.43, 9.238], [10.035, 4.465, 7.309], [1.264, 8.725, 8.039], [8.048, 9.364, 7.574], [1.68, 3.224, 8.106], [7.469, 8.053, 8.373], [3.652, 9.742, 12.383], [3.58, 7.299, 9.294], [2.088, 9.943, 11.978], [6.226, 5.941, 5.564], [8.746, 0.332, 5.443], [5.274, 4.351, 8.986], [3.958, 6.368, 10.585], [8.416, 2.32, 7.217], [9.166, 0.784, 10.238], [4.176, 3.18, 9.119], [5.539, 1.998, 5.993], [4.389, 0.881, 5.723], [0.384, 6.193, 12.118], [0.097, 8.02, 10.282], [7.86, 1.414, 9.541], [3.386, 0.126, 6.764], [2.23, 2.039, 10.342], [0.517, 4.928, 9.769], [2.026, 5.938, 5.927], [8.582, 10.311, 11.38], [4.856, 8.941, 11.607], [6.764, 3.713, 8.912], [6.88, 1.986, 5.07], [7.811, 8.13, 5.306], [4.512, 8.522, 8.751], [0.859, 4.606, 8.223], [10.094, 1.909, 10.925], [1.102, 2.135, 11.486], [1.22, 8.806, 6.417], [1.163, 5.065, 11.261], [5.169, 5.346, 10.247], [9.922, 4.499, 5.68], [8.8, 5.603, 5.285], [1.813, 5.718, 7.528], [5.887, 7.891, 8.233], [10.491, 7.735, 11.883], [1.102, 3.649, 12.049], [6.402, 9.057, 12.113], [4.932, 5.23, 7.684], [3.539, 5.602, 5.462], [1.957, 9.788, 10.363], [1.506, 0.886, 12.468], [0.9, 5.006, 5.164], [4.832, 9.45, 10.053], [0.73, 9.25, 9.442], [7.786, 8.187, 9.955], [8.94, 7.979, 12.323], [4.967, 3.49, 5.769], [1.839, 7.519, 5.674], [10.437, 5.806, 16.974], [8.409, 1.913, 5.646], [7.998, 6.759, 7.521], [3.024, 1.074, 8.008], [6.29, 5.324, 23.414], [7.402, 3.574, 23.124], [4.556, 10.455, 20.701], [10.123, 0.072, 22.926], [8.728, 0.087, 15.658], [7.732, 1.825, 24.938], [8.769, 1.889, 21.053], [4.923, 1.822, 24.89], [10.122, 3.567, 22.922], [3.626, 0.072, 24.513], [7.977, 5.813, 17.436], [2.154, 0.071, 23.121], [7.403, 0.076, 23.124], [1.755, 8.926, 19.245], [1.038, 1.821, 23.403], [8.657, 3.533, 19.116], [1.04, 8.822, 23.406], [2.482, 8.823, 24.935], [2.481, 1.824, 24.929], [8.878, 3.572, 24.511], [1.04, 5.32, 23.404], [9.882, 3.648, 20.805], [3.717, 6.425, 19.187], [8.362, 0.11, 19.257], [6.291, 8.826, 23.412], [0.773, 1.375, 15.432], [9.981, 7.098, 20.856], [5.922, 5.288, 21.273], [4.874, 0.074, 22.93], [4.731, 7.048, 20.856], [4.194, 9.948, 17.243], [8.877, 0.074, 24.513], [7.734, 5.323, 24.94], [2.054, 1.856, 19.457], [10.176, 1.823, 24.882], [4.924, 5.323, 24.888], [2.152, 7.072, 23.122], [6.288, 1.825, 23.413], [2.847, 8.355, 17.673], [6.123, 3.603, 19.372], [3.626, 7.071, 24.514], [3.624, 3.572, 24.513], [9.85, 0.114, 20.809], [10.121, 7.071, 22.922], [4.924, 8.821, 24.885], [3.443, 8.681, 20.667], [2.481, 5.322, 24.934], [3.127, 0.051, 19.067], [6.034, 1.741, 21.171], [8.88, 7.072, 24.514], [7.734, 8.828, 24.939], [0.801, 1.92, 21.175], [4.722, 3.522, 20.823], [1.15, 6.899, 19.56], [4.873, 7.072, 22.929], [10.176, 5.32, 24.879], [4.873, 3.572, 22.93], [2.153, 3.574, 23.117], [10.176, 8.817, 24.882], [6.211, 7.092, 19.465], [0.728, 8.863, 21.186], [5.961, 8.864, 21.292], [3.549, 1.738, 20.904], [7.333, 8.803, 19.683], [3.252, 3.68, 19.395], [7.402, 7.075, 23.129], [7.38, 1.969, 19.556], [7.309, 5.324, 19.284], [5.764, 10.246, 19.017], [8.732, 8.864, 21.147], [0.819, 3.894, 19.341], [0.768, 5.3, 21.299], [1.496, 5.75, 15.866], [4.158, 6.558, 17.265], [5.128, 8.013, 16.875], [1.048, 7.095, 14.859], [0.042, 8.431, 17.713], [8.719, 5.364, 20.886], [1.035, 8.816, 12.613], [2.14, 5.247, 19.705], [8.755, 7.253, 19.257], [0.657, 0.198, 19.267], [5.395, 5.377, 17.496], [4.015, 1.453, 17.157], [1.008, 4.288, 15.084], [3.207, 2.694, 14.779], [2.865, 10.269, 15.707], [7.551, 1.764, 17.471], [5.979, 10.38, 16.093], [9.946, 3.079, 16.787], [3.397, 6.106, 15.626], [9.008, 7.749, 15.546], [7.728, 8.77, 17.571], [2.53, 1.651, 15.951], [1.658, 2.37, 17.537], [9.189, 7.249, 17.189], [0.484, 9.468, 15.253], [7.532, 0.021, 16.898], [2.317, 5.455, 17.683], [3.293, 5.331, 21.198]]}, "structure_after_r2SCAN": {"cell_angstrom": [10.5, 10.5, 30.0], "elements": "Si O Si Si Si O O O O Si O O Si O O O O O Si O O Si O O Si Si O Si O Si O O O O Si O O Si O Si O O O Si Si O Si Si Si O Si O O O Si O O O O O O O O Si O O O O O Si O O Hf O Hf O O O O O O Hf O O O Hf Hf O Hf O O Hf Hf Hf O O Hf O Hf O O Hf Hf Hf O Hf O O O Hf O O Hf Hf Hf O O O O O O Hf O O Hf O O O O O O O O O O Hf O O Hf Hf O O O O W W O O O O O W O O O O O O O O O Sr O O O W O W Sr W O O", "tags": "0000100111000100000111001101100111011011100001101100001110011011110010002212121222122121222221112111211221222211221221211221112222211111121111111111111111111111111111111111", "positions_angstrom": [[8.664, 9.329, 6.054], [10.185, 8.838, 5.993], [7.684, 6.596, 5.907], [7.259, 2.282, 8.333], [7.856, 8.862, 11.44], [2.057, 10.131, 5.975], [5.978, 1.662, 7.539], [2.679, 5.515, 11.051], [4.442, 7.374, 11.735], [2.794, 2.379, 8.896], [9.453, 3.037, 5.06], [3.985, 9.291, 7.45], [4.941, 5.082, 6.08], [10.124, 10.412, 9.248], [10.035, 4.465, 7.309], [1.264, 8.725, 8.039], [8.048, 9.364, 7.574], [1.68, 3.224, 8.106], [7.469, 8.053, 8.373], [3.632, 9.742, 12.396], [3.578, 7.3, 9.284], [2.058, 9.92, 12.004], [6.226, 5.941, 5.564], [8.746, 0.332, 5.443], [5.266, 4.35, 8.989], [3.945, 6.368, 10.577], [8.416, 2.32, 7.217], [9.163, 0.78, 10.239], [4.168, 3.179, 9.126], [5.539, 1.998, 5.993], [4.389, 0.881, 5.723], [0.358, 6.168, 12.107], [0.077, 7.999, 10.284], [7.856, 1.402, 9.534], [3.386, 0.126, 6.764], [2.217, 2.017, 10.341], [0.496, 4.918, 9.762], [2.026, 5.938, 5.927], [8.576, 10.312, 11.39], [4.831, 8.944, 11.613], [6.757, 3.71, 8.909], [6.88, 1.986, 5.07], [7.811, 8.13, 5.306], [4.512, 8.522, 8.751], [0.859, 4.606, 8.223], [10.084, 1.914, 10.913], [1.091, 2.124, 11.49], [1.22, 8.806, 6.417], [1.149, 5.051, 11.25], [5.159, 5.349, 10.247], [9.922, 4.499, 5.68], [8.8, 5.603, 5.285], [1.813, 5.718, 7.528], [5.887, 7.891, 8.233], [10.476, 7.712, 11.886], [1.105, 3.642, 12.039], [6.384, 9.055, 12.109], [4.932, 5.23, 7.684], [3.539, 5.602, 5.462], [1.945, 9.758, 10.385], [1.459, 0.863, 12.466], [0.9, 5.006, 5.164], [4.819, 9.448, 10.057], [0.725, 9.231, 9.453], [7.783, 8.187, 9.956], [8.926, 7.999, 12.341], [4.967, 3.49, 5.769], [1.839, 7.519, 5.674], [9.399, 5.938, 16.848], [8.409, 1.913, 5.646], [7.998, 6.759, 7.521], [3.024, 1.074, 8.008], [5.155, 5.451, 23.366], [6.267, 3.701, 23.076], [3.433, 10.56, 20.656], [8.988, 0.199, 22.878], [7.525, 0.177, 15.044], [6.597, 1.952, 24.89], [7.615, 2.097, 21.02], [3.788, 1.949, 24.842], [8.987, 3.694, 22.874], [2.491, 0.198, 24.465], [7.005, 6.114, 17.534], [1.019, 0.198, 23.073], [6.268, 0.203, 23.077], [0.634, 9.055, 19.17], [-0.097, 1.948, 23.355], [7.47, 3.622, 18.996], [-0.095, 8.948, 23.358], [1.346, 8.95, 24.888], [1.346, 1.951, 24.881], [7.743, 3.699, 24.463], [-0.095, 5.447, 23.356], [8.709, 3.816, 20.72], [2.709, 6.449, 19.192], [7.262, 0.248, 19.442], [5.156, 8.953, 23.364], [-0.3, 1.442, 15.362], [8.848, 7.26, 20.794], [4.794, 5.357, 21.167], [3.739, 0.201, 22.882], [3.682, 7.197, 20.81], [3.175, 10.052, 17.23], [7.742, 0.201, 24.465], [6.599, 5.45, 24.892], [0.915, 1.961, 19.417], [9.04, 1.95, 24.835], [3.789, 5.45, 24.841], [1.017, 7.198, 23.074], [5.152, 1.952, 23.366], [1.938, 8.386, 17.742], [4.92, 3.597, 19.253], [2.491, 7.198, 24.466], [2.489, 3.698, 24.465], [8.743, 0.256, 20.808], [8.986, 7.198, 22.874], [3.789, 8.948, 24.838], [2.351, 8.775, 20.606], [1.346, 5.448, 24.887], [2.0, 0.158, 19.018], [4.906, 1.848, 21.122], [7.745, 7.199, 24.466], [6.599, 8.955, 24.892], [-0.35, 2.05, 21.126], [3.585, 3.592, 20.773], [0.084, 7.03, 19.516], [3.738, 7.199, 22.882], [9.041, 5.447, 24.831], [3.738, 3.699, 22.883], [1.018, 3.7, 23.07], [9.041, 8.944, 24.834], [5.235, 7.228, 19.461], [-0.373, 9.013, 21.113], [4.854, 9.008, 21.241], [2.404, 1.834, 20.866], [6.288, 8.982, 19.632], [2.104, 3.784, 19.37], [6.267, 7.202, 23.082], [6.265, 2.021, 19.485], [6.037, 5.337, 19.131], [4.646, 10.375, 18.976], [7.581, 8.938, 21.218], [-0.32, 4.028, 19.281], [-0.379, 5.425, 21.246], [0.514, 5.87, 15.815], [3.138, 6.725, 17.272], [4.161, 8.127, 16.828], [0.088, 7.191, 14.757], [-0.792, 8.596, 17.448], [7.587, 5.586, 20.621], [1.005, 8.79, 12.614], [1.031, 5.372, 19.693], [7.949, 7.823, 19.095], [-0.48, 0.322, 19.221], [4.416, 5.543, 17.544], [2.95, 1.536, 17.117], [0.087, 4.382, 15.054], [2.179, 2.665, 14.72], [1.769, 10.3, 15.724], [6.662, 1.657, 17.316], [4.772, 10.5, 15.848], [8.922, 3.211, 16.738], [2.43, 6.241, 15.626], [7.979, 7.899, 15.471], [6.77, 9.124, 17.4], [1.456, 1.682, 15.917], [0.592, 2.451, 17.478], [8.267, 7.445, 17.119], [-0.592, 9.575, 14.928], [6.446, 0.109, 16.396], [1.267, 5.614, 17.64], [2.128, 5.454, 21.195]]}, "run_times": ["melt and quench of 2 cells with the learned potential PET-MAD, 64 runs (172 atoms): 2,326 to 5,954 s each on 4 vCPUs (AMD EPYC, Intel Xeon).", "r²SCAN relaxation, 128 runs (172 atoms): 147 to 1,812 s each on 16 vCPUs (AMD EPYC, Intel Xeon).", "HSE06 single point, 4 runs (172 atoms): 486 to 867 s each on 16 vCPUs (AMD EPYC, Intel Xeon)."]}